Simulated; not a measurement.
{"material": "amorphous P₀.₇Hf₀.₃O₂.₃₅ on GaN", "family": "amorphous insulators on GaN and silicon carbide", "design": {"channel": "GaN", "host": "P", "guest": "Hf", "share": 0.3, "nitrogen": 0}, "what": "one periodic stack of amorphous P₀.₇Hf₀.₃O₂.₃₅ and GaN(0001), with two interfaces", "formula": "Ga120Hf10H18N120O89P24", "method": "Quenched from the melt with the learned potential PET-MAD, and partly relaxed in r²SCAN with the channel's inner planes held. The barriers use this stack's line-up, HSE06 edges for the channel, and dielectric-dependent PBE0 edges for the vibrating glass. The channel is two mirrored halves, whose backs are capped with hydrogen and face each other across a gap.", "check_against_measurements": {"summary": "Barriers for holes were compared with 18 photoemission values from three groups, mostly of simple oxides on GaN. A change of insulator within one group's values was 0.63 eV off, against 1.03 eV for predicting no change, but among the metal oxides alone it was hardly better than predicting no change. Barriers for electrons failed the same check (1.6 eV off, no better than no change), and oxynitrides, the interface's own dipole and the other properties are unchecked.", "properties": {"barrier for holes": {"bar": "missed, with an error in a change of 0.63 eV, where 0.5 was allowed and predicting no change gives 1.03", "least_change_taken_as_resolved": "0.65 eV"}}, "failed": {"barrier for electrons": "an error in a change of 1.63 eV, against a bar of 0.50 and 1.60 for predicting no change"}}, "known_limit": "Against 12 measured cases on GaN and SiC, ten of this method's conduction edges were within about 0.8 eV, as often high as low. MgO's was about 3 eV too low, and that of an oxide of Al and Ti 1.5 eV too high. So a change in the barrier for electrons between insulators was no better than predicting none.", "caveats": ["By our own rule, a cell is partly crystallised if its cations' strongest Bragg peak is over half a perfect crystal's. Glassy ones have 0.15 to 0.4 of it, and some lie between.", "The hybrid's gaps of these glasses can miss those of real films by about 2 eV either way. Silica's is 9.9 eV against a measured 8.9 (Afanas'ev and Stesmans, 2000), and MgO's barriers on GaN are 2.3 eV for holes and 0.1 for electrons, against a measured 1.2 and 2.8 (Supardan and colleagues, 2019)."], "quench_ps": 13.8, "partly_crystallised": false, "strongest_bragg_peak_of_the_cations": 0.32, "barriers_ev": {"electrons": 4.143, "holes": 1.611}, "r2scan_gap_at_one_k_point_ev": 1.672, "largest_force_left_ev_angstrom": 0.196, "structure_from_learned_potential": {"lattice_angstrom": [[9.567, 5.524, 0.0], [-9.567, 5.524, 0.0], [0.0, 0.0, 49.005]], "sites_fractional": [["Ga", 0.0108, 0.5033, 0.5689], ["Ga", 0.1735, 0.8329, 0.5728], ["Ga", 0.9984, 0.9974, 0.5775], ["Ga", 0.1725, 0.3365, 0.5693], ["Ga", 0.3446, 0.6726, 0.5678], ["Ga", 0.3339, 0.1702, 0.5726], ["Ga", 0.5033, 0.5079, 0.5729], ["Ga", 0.6811, 0.8394, 0.576], ["Ga", 0.5058, 0.0094, 0.5722], ["Ga", 0.6661, 0.3356, 0.5691], ["Ga", 0.8417, 0.6807, 0.5771], ["Ga", 0.8385, 0.1866, 0.5733], ["N", 0.1741, 0.6716, 0.5575], ["N", 0.3352, 0.0031, 0.5605], ["N", 0.166, 0.162, 0.5597], ["N", 0.3406, 0.5042, 0.5576], ["N", 0.5111, 0.8448, 0.5599], ["N", 0.4981, 0.3379, 0.5594], ["N", 0.6713, 0.6683, 0.56], ["N", 0.839, 0.0167, 0.562], ["N", 0.6677, 0.1714, 0.5577], ["N", 0.8389, 0.5058, 0.5612], ["N", 0.0106, 0.837, 0.5608], ["N", 0.0083, 0.3391, 0.5574], ["Ga", 0.1674, 0.668, 0.5183], ["Ga", 0.3332, 0.0001, 0.5199], ["Ga", 0.1654, 0.1637, 0.52], ["Ga", 0.3347, 0.5, 0.5185], ["Ga", 0.5038, 0.8365, 0.5198], ["Ga", 0.4985, 0.3341, 0.5194], ["Ga", 0.6677, 0.6674, 0.5205], ["Ga", 0.8346, 0.0025, 0.5214], ["Ga", 0.6672, 0.1666, 0.5188], ["Ga", 0.8341, 0.5025, 0.5201], ["Ga", 0.0009, 0.834, 0.5209], ["Ga", 0.0002, 0.3329, 0.5185], ["N", 0.0, 0.5, 0.5065], ["N", 0.1667, 0.8333, 0.5065], ["N", 0.0, 0.0, 0.5065], ["N", 0.1667, 0.3333, 0.5065], ["N", 0.3333, 0.6667, 0.5065], ["N", 0.3333, 0.1667, 0.5065], ["N", 0.5, 0.5, 0.5065], ["N", 0.6667, 0.8333, 0.5065], ["N", 0.5, 0.0, 0.5065], ["N", 0.6667, 0.3333, 0.5065], ["N", 0.8333, 0.6667, 0.5065], ["N", 0.8333, 0.1667, 0.5065], ["Ga", 0.0, 0.5, 0.4665], ["Ga", 0.1667, 0.8333, 0.4665], ["Ga", 0.0, 0.0, 0.4665], ["Ga", 0.1667, 0.3333, 0.4665], ["Ga", 0.3333, 0.6667, 0.4665], ["Ga", 0.3333, 0.1667, 0.4665], ["Ga", 0.5, 0.5, 0.4665], ["Ga", 0.6667, 0.8333, 0.4665], ["Ga", 0.5, 0.0, 0.4665], ["Ga", 0.6667, 0.3333, 0.4665], ["Ga", 0.8333, 0.6667, 0.4665], ["Ga", 0.8333, 0.1667, 0.4665], ["N", 0.1667, 0.6667, 0.4535], ["N", 0.3333, 1.0, 0.4535], ["N", 0.1667, 0.1667, 0.4535], ["N", 0.3333, 0.5, 0.4535], ["N", 0.5, 0.8333, 0.4535], ["N", 0.5, 0.3333, 0.4535], ["N", 0.6667, 0.6667, 0.4535], ["N", 0.8333, 1.0, 0.4535], ["N", 0.6667, 0.1667, 0.4535], ["N", 0.8333, 0.5, 0.4535], ["N", 0.0, 0.8333, 0.4535], ["N", 1.0, 0.3333, 0.4535], ["Ga", 0.1667, 0.6667, 0.4136], ["Ga", 0.3333, 1.0, 0.4136], ["Ga", 0.1667, 0.1667, 0.4136], ["Ga", 0.3333, 0.5, 0.4136], ["Ga", 0.5, 0.8333, 0.4136], ["Ga", 0.5, 0.3333, 0.4136], ["Ga", 0.6667, 0.6667, 0.4136], ["Ga", 0.8333, 1.0, 0.4136], ["Ga", 0.6667, 0.1667, 0.4136], ["Ga", 0.8333, 0.5, 0.4136], ["Ga", 0.0, 0.8333, 0.4136], ["Ga", 1.0, 0.3333, 0.4136], ["N", 0.0, 0.5, 0.4005], ["N", 0.1667, 0.8333, 0.4005], ["N", 0.0, 0.0, 0.4005], ["N", 0.1667, 0.3333, 0.4005], ["N", 0.3333, 0.6667, 0.4005], ["N", 0.3333, 0.1667, 0.4005], ["N", 0.5, 0.5, 0.4005], ["N", 0.6667, 0.8333, 0.4005], ["N", 0.5, 0.0, 0.4005], ["N", 0.6667, 0.3333, 0.4005], ["N", 0.8333, 0.6667, 0.4005], ["N", 0.8333, 0.1667, 0.4005], ["Ga", 0.0, 0.5, 0.3606], ["Ga", 0.1667, 0.8333, 0.3606], ["Ga", 0.0, 0.0, 0.3606], ["Ga", 0.1667, 0.3333, 0.3606], ["Ga", 0.3333, 0.6667, 0.3606], ["Ga", 0.3333, 0.1667, 0.3606], ["Ga", 0.5, 0.5, 0.3606], ["Ga", 0.6667, 0.8333, 0.3606], ["Ga", 0.5, 0.0, 0.3606], ["Ga", 0.6667, 0.3333, 0.3606], ["Ga", 0.8333, 0.6667, 0.3606], ["Ga", 0.8333, 0.1667, 0.3606], ["N", 0.1667, 0.6667, 0.3475], ["N", 0.3333, 1.0, 0.3475], ["N", 0.1667, 0.1667, 0.3475], ["N", 0.3333, 0.5, 0.3475], ["N", 0.5, 0.8333, 0.3475], ["N", 0.5, 0.3333, 0.3475], ["N", 0.6667, 0.6667, 0.3475], ["N", 0.8333, 1.0, 0.3475], ["N", 0.6667, 0.1667, 0.3475], ["N", 0.8333, 0.5, 0.3475], ["N", 0.0, 0.8333, 0.3475], ["N", 1.0, 0.3333, 0.3475], ["H", 0.3333, 1.0, 0.3267], ["H", 0.1667, 0.1667, 0.3267], ["H", 0.3333, 0.5, 0.3267], ["H", 0.5, 0.8333, 0.3267], ["H", 0.6667, 0.6667, 0.3267], ["H", 0.6667, 0.1667, 0.3267], ["H", 0.8333, 0.5, 0.3267], ["H", 0.0, 0.8333, 0.3267], ["H", 1.0, 0.3333, 0.3267], ["Ga", 0.9984, 0.495, 0.9996], ["Ga", 0.1613, 0.8242, 0.9984], ["Ga", 0.0003, 0.0096, 0.0011], ["Ga", 0.1692, 0.3363, 0.0037], ["Ga", 0.34, 0.6668, 0.002], ["Ga", 0.3335, 0.1653, 0.0023], ["Ga", 0.5009, 0.4955, 0.9998], ["Ga", 0.6699, 0.8291, 0.0025], ["Ga", 0.496, 0.9943, 0.0006], ["Ga", 0.6666, 0.333, 0.0013], ["Ga", 0.8293, 0.6603, 0.9974], ["Ga", 0.8274, 0.1578, 0.9982], ["N", 0.168, 0.6598, 0.013], ["N", 0.3274, 0.9935, 0.0125], ["N", 0.1683, 0.1673, 0.0145], ["N", 0.3389, 0.5007, 0.014], ["N", 0.5058, 0.8353, 0.0145], ["N", 0.4983, 0.3299, 0.0145], ["N", 0.6667, 0.6616, 0.0133], ["N", 0.833, 1.0, 0.0143], ["N", 0.664, 0.1632, 0.012], ["N", 0.8361, 0.5004, 0.0133], ["N", 0.9956, 0.8351, 0.0103], ["N", 0.9944, 0.3257, 0.0131], ["Ga", 0.1664, 0.6653, 0.0529], ["Ga", 0.3322, 0.9986, 0.0528], ["Ga", 0.1668, 0.1663, 0.054], ["Ga", 0.3353, 0.5007, 0.0536], ["Ga", 0.5012, 0.834, 0.0538], ["Ga", 0.5, 0.3335, 0.0536], ["Ga", 0.6671, 0.6654, 0.0529], ["Ga", 0.8336, 0.0009, 0.0536], ["Ga", 0.6668, 0.1663, 0.0525], ["Ga", 0.8341, 0.5007, 0.0528], ["Ga", 0.9987, 0.8329, 0.0518], ["Ga", 0.9981, 0.3321, 0.0529], ["N", 0.0, 0.5, 0.0661], ["N", 0.1667, 0.8333, 0.0661], ["N", 0.0, 0.0, 0.0661], ["N", 0.1667, 0.3333, 0.0661], ["N", 0.3333, 0.6667, 0.0661], ["N", 0.3333, 0.1667, 0.0661], ["N", 0.5, 0.5, 0.0661], ["N", 0.6667, 0.8333, 0.0661], ["N", 0.5, 0.0, 0.0661], ["N", 0.6667, 0.3333, 0.0661], ["N", 0.8333, 0.6667, 0.0661], ["N", 0.8333, 0.1667, 0.0661], ["Ga", 0.0, 0.5, 0.106], ["Ga", 0.1667, 0.8333, 0.106], ["Ga", 0.0, 0.0, 0.106], ["Ga", 0.1667, 0.3333, 0.106], ["Ga", 0.3333, 0.6667, 0.106], ["Ga", 0.3333, 0.1667, 0.106], ["Ga", 0.5, 0.5, 0.106], ["Ga", 0.6667, 0.8333, 0.106], ["Ga", 0.5, 0.0, 0.106], ["Ga", 0.6667, 0.3333, 0.106], ["Ga", 0.8333, 0.6667, 0.106], ["Ga", 0.8333, 0.1667, 0.106], ["N", 0.1667, 0.6667, 0.1191], ["N", 0.3333, 1.0, 0.1191], ["N", 0.1667, 0.1667, 0.1191], ["N", 0.3333, 0.5, 0.1191], ["N", 0.5, 0.8333, 0.1191], ["N", 0.5, 0.3333, 0.1191], ["N", 0.6667, 0.6667, 0.1191], ["N", 0.8333, 1.0, 0.1191], ["N", 0.6667, 0.1667, 0.1191], ["N", 0.8333, 0.5, 0.1191], ["N", 0.0, 0.8333, 0.1191], ["N", 1.0, 0.3333, 0.1191], ["Ga", 0.1667, 0.6667, 0.159], ["Ga", 0.3333, 1.0, 0.159], ["Ga", 0.1667, 0.1667, 0.159], ["Ga", 0.3333, 0.5, 0.159], ["Ga", 0.5, 0.8333, 0.159], ["Ga", 0.5, 0.3333, 0.159], ["Ga", 0.6667, 0.6667, 0.159], ["Ga", 0.8333, 1.0, 0.159], ["Ga", 0.6667, 0.1667, 0.159], ["Ga", 0.8333, 0.5, 0.159], ["Ga", 0.0, 0.8333, 0.159], ["Ga", 1.0, 0.3333, 0.159], ["N", 0.0, 0.5, 0.1721], ["N", 0.1667, 0.8333, 0.1721], ["N", 0.0, 0.0, 0.1721], ["N", 0.1667, 0.3333, 0.1721], ["N", 0.3333, 0.6667, 0.1721], ["N", 0.3333, 0.1667, 0.1721], ["N", 0.5, 0.5, 0.1721], ["N", 0.6667, 0.8333, 0.1721], ["N", 0.5, 0.0, 0.1721], ["N", 0.6667, 0.3333, 0.1721], ["N", 0.8333, 0.6667, 0.1721], ["N", 0.8333, 0.1667, 0.1721], ["Ga", 0.0, 0.5, 0.212], ["Ga", 0.1667, 0.8333, 0.212], ["Ga", 0.0, 0.0, 0.212], ["Ga", 0.1667, 0.3333, 0.212], ["Ga", 0.3333, 0.6667, 0.212], ["Ga", 0.3333, 0.1667, 0.212], ["Ga", 0.5, 0.5, 0.212], ["Ga", 0.6667, 0.8333, 0.212], ["Ga", 0.5, 0.0, 0.212], ["Ga", 0.6667, 0.3333, 0.212], ["Ga", 0.8333, 0.6667, 0.212], ["Ga", 0.8333, 0.1667, 0.212], ["N", 0.1667, 0.6667, 0.2251], ["N", 0.3333, 1.0, 0.2251], ["N", 0.1667, 0.1667, 0.2251], ["N", 0.3333, 0.5, 0.2251], ["N", 0.5, 0.8333, 0.2251], ["N", 0.5, 0.3333, 0.2251], ["N", 0.6667, 0.6667, 0.2251], ["N", 0.8333, 1.0, 0.2251], ["N", 0.6667, 0.1667, 0.2251], ["N", 0.8333, 0.5, 0.2251], ["N", 0.0, 0.8333, 0.2251], ["N", 1.0, 0.3333, 0.2251], ["H", 0.3333, 1.0, 0.2459], ["H", 0.1667, 0.1667, 0.2459], ["H", 0.3333, 0.5, 0.2459], ["H", 0.5, 0.8333, 0.2459], ["H", 0.6667, 0.6667, 0.2459], ["H", 0.6667, 0.1667, 0.2459], ["H", 0.8333, 0.5, 0.2459], ["H", 0.0, 0.8333, 0.2459], ["H", 1.0, 0.3333, 0.2459], ["O", 0.1468, 0.9697, 0.9388], ["O", 0.0039, 0.1242, 0.9673], ["O", 0.4769, 0.8475, 0.7039], ["P", 0.4417, 0.9415, 0.6859], ["Hf", 0.4299, 0.6762, 0.7245], ["P", 0.4311, 0.8151, 0.9477], ["O", 0.5274, 0.5726, 0.7058], ["O", 0.5283, 0.0872, 0.6985], ["P", 0.5126, 0.1996, 0.6218], ["O", 0.2129, 0.6265, 0.6494], ["O", 0.7972, 0.792, 0.8872], ["O", 0.3198, 0.1238, 0.8666], ["Hf", 0.9067, 0.8341, 0.6354], ["Hf", 0.7087, 0.0918, 0.8445], ["O", 0.2323, 0.213, 0.7234], ["O", 0.6623, 0.2191, 0.8157], ["O", 0.838, 0.8412, 0.5982], ["P", 0.6429, 0.4665, 0.7702], ["O", 0.7982, 0.5657, 0.8748], ["O", 0.5258, 0.4863, 0.9627], ["O", 0.9745, 0.7382, 0.9051], ["O", 0.3185, 0.1833, 0.965], ["O", 0.2001, 0.7952, 0.6118], ["O", 0.3161, 0.3286, 0.843], ["P", 0.8524, 0.9552, 0.8888], ["O", 0.2956, 0.5849, 0.6921], ["O", 0.0687, 0.5537, 0.9238], ["Hf", 0.1408, 0.7749, 0.9257], ["Hf", 0.6984, 0.2679, 0.6857], ["Hf", 0.9177, 0.5624, 0.7311], ["O", 0.8399, 0.2826, 0.6041], ["O", 0.7972, 0.1394, 0.68], ["O", 0.5876, 0.7116, 0.7525], ["O", 0.64, 0.3367, 0.9647], ["O", 0.1134, 0.749, 0.9649], ["O", 0.937, 0.4118, 0.9652], ["P", 0.6479, 0.4685, 0.9513], ["P", 0.3079, 0.5639, 0.6621], ["P", 0.7987, 0.002, 0.7867], ["O", 0.6962, 0.6977, 0.6445], ["O", 0.6327, 0.3422, 0.6081], ["O", 0.7865, 0.5993, 0.9612], ["P", 0.0902, 0.2506, 0.9489], ["O", 0.8602, 0.9546, 0.662], ["Hf", 0.7008, 0.3639, 0.8863], ["O", 0.2562, 0.6917, 0.795], ["O", 0.0016, 0.0483, 0.885], ["O", 0.8263, 0.3781, 0.7168], ["O", 0.7452, 0.9817, 0.8745], ["O", 0.5142, 0.0768, 0.6081], ["O", 0.5079, 0.5393, 0.6116], ["O", 0.3619, 0.1691, 0.9163], ["O", 0.9125, 0.0738, 0.7675], ["P", 0.2008, 0.661, 0.6183], ["O", 0.562, 0.3219, 0.7835], ["O", 0.0454, 0.7129, 0.705], ["O", 0.2657, 0.4179, 0.6552], ["P", 0.7283, 0.9493, 0.9464], ["O", 0.0012, 0.1239, 0.6985], ["O", 0.5962, 0.3867, 0.6956], ["O", 0.6494, 0.9703, 0.7785], ["O", 0.8338, 0.4132, 0.6602], ["O", 0.0069, 0.2954, 0.93], ["O", 0.454, 0.0574, 0.7859], ["O", 0.1898, 0.3315, 0.6051], ["P", 0.9081, 0.1041, 0.6718], ["O", 0.4613, 0.6623, 0.6519], ["P", 0.957, 0.4144, 0.934], ["P", 0.569, 0.6751, 0.6283], ["O", 0.3258, 0.7665, 0.9256], ["O", 0.7474, 0.0775, 0.9621], ["O", 0.8228, 0.3523, 0.9186], ["O", 0.2086, 0.1457, 0.6723], ["O", 0.9814, 0.798, 0.854], ["O", 0.5603, 0.444, 0.7435], ["P", 0.5295, 0.1899, 0.8023], ["P", 0.2365, 0.6583, 0.7644], ["O", 0.5936, 0.8004, 0.6113], ["O", 0.5783, 0.8757, 0.9329], ["O", 0.4164, 0.1885, 0.8214], ["O", 0.8777, 0.6434, 0.6146], ["O", 0.7323, 0.8437, 0.966], ["O", 0.6234, 0.5711, 0.7889], ["P", 0.1479, 0.125, 0.7011], ["O", 0.0651, 0.839, 0.6616], ["O", 0.3633, 0.7954, 0.7523], ["O", 0.0655, 0.0244, 0.6163], ["O", 0.6377, 0.4468, 0.9209], ["O", 0.2801, 0.9293, 0.8971], ["O", 0.7765, 0.2684, 0.8646], ["O", 0.5176, 0.9469, 0.833], ["O", 0.8267, 0.9771, 0.9224], ["P", 0.4009, 0.2653, 0.8482], ["O", 0.3179, 0.6502, 0.6052], ["O", 0.4448, 0.9199, 0.6566], ["O", 0.057, 0.5348, 0.6092], ["O", 0.8209, 0.058, 0.8164], ["O", 0.7952, 0.5167, 0.7667], ["O", 0.1738, 0.2095, 0.9289], ["Hf", 0.8447, 0.4431, 0.6224], ["O", 0.3714, 0.1953, 0.6137], ["P", 0.3766, 0.0799, 0.8915], ["P", 0.2465, 0.1223, 0.9382], ["Hf", 0.1819, 0.2175, 0.6346], ["O", 0.1901, 0.3747, 0.9661], ["O", 0.7706, 0.614, 0.7174], ["P", 0.6186, 0.713, 0.7826], ["O", 0.5454, 0.3483, 0.8607], ["O", 0.2796, 0.9022, 0.694], ["O", 0.5096, 0.7122, 0.8009], ["O", 0.0952, 0.9585, 0.7071], ["O", 0.5471, 0.2175, 0.6514], ["O", 0.7667, 0.8338, 0.7902], ["O", 0.2729, 0.5515, 0.7519], ["Hf", 0.4574, 0.8731, 0.7964], ["P", 0.122, 0.8522, 0.6903], ["O", 0.4109, 0.6949, 0.9663], ["P", 0.6164, 0.5084, 0.7125], ["P", 0.8971, 0.7245, 0.8777], ["O", 0.0051, 0.2045, 0.6501], ["O", 0.0893, 0.6207, 0.7553], ["O", 0.5317, 0.1377, 0.8908], ["O", 0.4382, 0.9371, 0.9644]]}, "structure_after_r2scan": {"lattice_angstrom": [[9.567, 5.524, 0.0], [-9.567, 5.524, 0.0], [0.0, 0.0, 49.005]], "sites_fractional": [["Ga", 0.0051, 0.5004, 0.5691], ["Ga", 0.1695, 0.8306, 0.5725], ["Ga", 0.9928, 0.994, 0.5779], ["Ga", 0.1672, 0.3328, 0.5695], ["Ga", 0.3394, 0.6693, 0.568], ["Ga", 0.3289, 0.1667, 0.5724], ["Ga", 0.4982, 0.5038, 0.5729], ["Ga", 0.6753, 0.8347, 0.5762], ["Ga", 0.5016, 0.0061, 0.5721], ["Ga", 0.6615, 0.332, 0.5695], ["Ga", 0.8357, 0.6767, 0.5771], ["Ga", 0.8344, 0.184, 0.5733], ["N", 0.1695, 0.6689, 0.5575], ["N", 0.3314, 0.0003, 0.5601], ["N", 0.1619, 0.159, 0.5597], ["N", 0.3357, 0.5008, 0.5578], ["N", 0.5063, 0.8411, 0.56], ["N", 0.4942, 0.335, 0.5594], ["N", 0.6657, 0.6644, 0.5599], ["N", 0.8344, 0.0134, 0.562], ["N", 0.6632, 0.1686, 0.5577], ["N", 0.8338, 0.5024, 0.561], ["N", 0.0056, 0.8341, 0.5611], ["N", 0.004, 0.3371, 0.5574], ["Ga", 0.1669, 0.6677, 0.5184], ["Ga", 0.3328, 0.9998, 0.5199], ["Ga", 0.165, 0.1636, 0.5201], ["Ga", 0.3342, 0.4995, 0.5187], ["Ga", 0.5031, 0.836, 0.52], ["Ga", 0.4982, 0.334, 0.5195], ["Ga", 0.667, 0.6667, 0.5205], ["Ga", 0.834, 0.0021, 0.5215], ["Ga", 0.6668, 0.1663, 0.5188], ["Ga", 0.8333, 0.5019, 0.5202], ["Ga", 0.0003, 0.8338, 0.521], ["Ga", 0.9999, 0.3329, 0.5185], ["N", 0.0, 0.5, 0.5065], ["N", 0.1667, 0.8333, 0.5065], ["N", 0.0, 0.0, 0.5065], ["N", 0.1667, 0.3333, 0.5065], ["N", 0.3333, 0.6667, 0.5065], ["N", 0.3333, 0.1667, 0.5065], ["N", 0.5, 0.5, 0.5065], ["N", 0.6667, 0.8333, 0.5065], ["N", 0.5, 0.0, 0.5065], ["N", 0.6667, 0.3333, 0.5065], ["N", 0.8333, 0.6667, 0.5065], ["N", 0.8333, 0.1667, 0.5065], ["Ga", 0.0, 0.5, 0.4665], ["Ga", 0.1667, 0.8333, 0.4665], ["Ga", 0.0, 0.0, 0.4665], ["Ga", 0.1667, 0.3333, 0.4665], ["Ga", 0.3333, 0.6667, 0.4665], ["Ga", 0.3333, 0.1667, 0.4665], ["Ga", 0.5, 0.5, 0.4665], ["Ga", 0.6667, 0.8333, 0.4665], ["Ga", 0.5, 0.0, 0.4665], ["Ga", 0.6667, 0.3333, 0.4665], ["Ga", 0.8333, 0.6667, 0.4665], ["Ga", 0.8333, 0.1667, 0.4665], ["N", 0.1667, 0.6667, 0.4535], ["N", 0.3333, 1.0, 0.4535], ["N", 0.1667, 0.1667, 0.4535], ["N", 0.3333, 0.5, 0.4535], ["N", 0.5, 0.8333, 0.4535], ["N", 0.5, 0.3333, 0.4535], ["N", 0.6667, 0.6667, 0.4535], ["N", 0.8333, 1.0, 0.4535], ["N", 0.6667, 0.1667, 0.4535], ["N", 0.8333, 0.5, 0.4535], ["N", 0.0, 0.8333, 0.4535], ["N", 1.0, 0.3333, 0.4535], ["Ga", 0.1667, 0.6667, 0.4136], ["Ga", 0.3333, 1.0, 0.4136], ["Ga", 0.1667, 0.1667, 0.4136], ["Ga", 0.3333, 0.5, 0.4136], ["Ga", 0.5, 0.8333, 0.4136], ["Ga", 0.5, 0.3333, 0.4136], ["Ga", 0.6667, 0.6667, 0.4136], ["Ga", 0.8333, 1.0, 0.4136], ["Ga", 0.6667, 0.1667, 0.4136], ["Ga", 0.8333, 0.5, 0.4136], ["Ga", 0.0, 0.8333, 0.4136], ["Ga", 1.0, 0.3333, 0.4136], ["N", 0.0, 0.5, 0.4005], ["N", 0.1667, 0.8333, 0.4005], ["N", 0.0, 0.0, 0.4005], ["N", 0.1667, 0.3333, 0.4005], ["N", 0.3333, 0.6667, 0.4005], ["N", 0.3333, 0.1667, 0.4005], ["N", 0.5, 0.5, 0.4005], ["N", 0.6667, 0.8333, 0.4005], ["N", 0.5, 0.0, 0.4005], ["N", 0.6667, 0.3333, 0.4005], ["N", 0.8333, 0.6667, 0.4005], ["N", 0.8333, 0.1667, 0.4005], ["Ga", 0.0, 0.5, 0.3606], ["Ga", 0.1667, 0.8333, 0.3606], ["Ga", 0.0, 0.0, 0.3606], ["Ga", 0.1667, 0.3333, 0.3606], ["Ga", 0.3333, 0.6667, 0.3606], ["Ga", 0.3333, 0.1667, 0.3606], ["Ga", 0.5, 0.5, 0.3606], ["Ga", 0.6667, 0.8333, 0.3606], ["Ga", 0.5, 0.0, 0.3606], ["Ga", 0.6667, 0.3333, 0.3606], ["Ga", 0.8333, 0.6667, 0.3606], ["Ga", 0.8333, 0.1667, 0.3606], ["N", 0.1667, 0.6667, 0.3475], ["N", 0.3333, 1.0, 0.3475], ["N", 0.1667, 0.1667, 0.3475], ["N", 0.3333, 0.5, 0.3475], ["N", 0.5, 0.8333, 0.3475], ["N", 0.5, 0.3333, 0.3475], ["N", 0.6667, 0.6667, 0.3475], ["N", 0.8333, 1.0, 0.3475], ["N", 0.6667, 0.1667, 0.3475], ["N", 0.8333, 0.5, 0.3475], ["N", 0.0, 0.8333, 0.3475], ["N", 1.0, 0.3333, 0.3475], ["H", 0.3333, 1.0, 0.3267], ["H", 0.1667, 0.1667, 0.3267], ["H", 0.3333, 0.5, 0.3267], ["H", 0.5, 0.8333, 0.3267], ["H", 0.6667, 0.6667, 0.3267], ["H", 0.6667, 0.1667, 0.3267], ["H", 0.8333, 0.5, 0.3267], ["H", 0.0, 0.8333, 0.3267], ["H", 1.0, 0.3333, 0.3267], ["Ga", 0.9987, 0.4957, 0.9986], ["Ga", 0.1587, 0.8214, 0.9981], ["Ga", 0.0002, 0.0091, 0.0005], ["Ga", 0.1689, 0.3357, 0.0026], ["Ga", 0.3384, 0.6673, 0.0015], ["Ga", 0.3332, 0.1641, 0.0011], ["Ga", 0.5006, 0.4959, 0.0001], ["Ga", 0.6696, 0.8289, 0.0029], ["Ga", 0.495, 0.9949, 0.0011], ["Ga", 0.6664, 0.3327, 0.0011], ["Ga", 0.8301, 0.6609, 0.9977], ["Ga", 0.8266, 0.1579, 0.9981], ["N", 0.1673, 0.6589, 0.0132], ["N", 0.3253, 0.9926, 0.0126], ["N", 0.1692, 0.1677, 0.0137], ["N", 0.3378, 0.5009, 0.0135], ["N", 0.5047, 0.8344, 0.0143], ["N", 0.4973, 0.3288, 0.0142], ["N", 0.6668, 0.6614, 0.0136], ["N", 0.8335, 0.0004, 0.0141], ["N", 0.6639, 0.1636, 0.0121], ["N", 0.8364, 0.4999, 0.013], ["N", 0.9952, 0.8349, 0.0105], ["N", 0.9952, 0.3257, 0.0127], ["Ga", 0.1662, 0.6651, 0.0528], ["Ga", 0.3315, 0.9986, 0.0527], ["Ga", 0.1671, 0.1666, 0.0535], ["Ga", 0.3348, 0.5007, 0.0533], ["Ga", 0.5007, 0.8337, 0.0537], ["Ga", 0.4996, 0.333, 0.0534], ["Ga", 0.6671, 0.6654, 0.0531], ["Ga", 0.8339, 0.0011, 0.0535], ["Ga", 0.6669, 0.1665, 0.0526], ["Ga", 0.8345, 0.5008, 0.0526], ["Ga", 0.9987, 0.8332, 0.0518], ["Ga", 0.9984, 0.3323, 0.0526], ["N", 0.0, 0.5, 0.0661], ["N", 0.1667, 0.8333, 0.0661], ["N", 0.0, 0.0, 0.0661], ["N", 0.1667, 0.3333, 0.0661], ["N", 0.3333, 0.6667, 0.0661], ["N", 0.3333, 0.1667, 0.0661], ["N", 0.5, 0.5, 0.0661], ["N", 0.6667, 0.8333, 0.0661], ["N", 0.5, 0.0, 0.0661], ["N", 0.6667, 0.3333, 0.0661], ["N", 0.8333, 0.6667, 0.0661], ["N", 0.8333, 0.1667, 0.0661], ["Ga", 0.0, 0.5, 0.106], ["Ga", 0.1667, 0.8333, 0.106], ["Ga", 0.0, 0.0, 0.106], ["Ga", 0.1667, 0.3333, 0.106], ["Ga", 0.3333, 0.6667, 0.106], ["Ga", 0.3333, 0.1667, 0.106], ["Ga", 0.5, 0.5, 0.106], ["Ga", 0.6667, 0.8333, 0.106], ["Ga", 0.5, 0.0, 0.106], ["Ga", 0.6667, 0.3333, 0.106], ["Ga", 0.8333, 0.6667, 0.106], ["Ga", 0.8333, 0.1667, 0.106], ["N", 0.1667, 0.6667, 0.1191], ["N", 0.3333, 1.0, 0.1191], ["N", 0.1667, 0.1667, 0.1191], ["N", 0.3333, 0.5, 0.1191], ["N", 0.5, 0.8333, 0.1191], ["N", 0.5, 0.3333, 0.1191], ["N", 0.6667, 0.6667, 0.1191], ["N", 0.8333, 1.0, 0.1191], ["N", 0.6667, 0.1667, 0.1191], ["N", 0.8333, 0.5, 0.1191], ["N", 0.0, 0.8333, 0.1191], ["N", 1.0, 0.3333, 0.1191], ["Ga", 0.1667, 0.6667, 0.159], ["Ga", 0.3333, 1.0, 0.159], ["Ga", 0.1667, 0.1667, 0.159], ["Ga", 0.3333, 0.5, 0.159], ["Ga", 0.5, 0.8333, 0.159], ["Ga", 0.5, 0.3333, 0.159], ["Ga", 0.6667, 0.6667, 0.159], ["Ga", 0.8333, 1.0, 0.159], ["Ga", 0.6667, 0.1667, 0.159], ["Ga", 0.8333, 0.5, 0.159], ["Ga", 0.0, 0.8333, 0.159], ["Ga", 1.0, 0.3333, 0.159], ["N", 0.0, 0.5, 0.1721], ["N", 0.1667, 0.8333, 0.1721], ["N", 0.0, 0.0, 0.1721], ["N", 0.1667, 0.3333, 0.1721], ["N", 0.3333, 0.6667, 0.1721], ["N", 0.3333, 0.1667, 0.1721], ["N", 0.5, 0.5, 0.1721], ["N", 0.6667, 0.8333, 0.1721], ["N", 0.5, 0.0, 0.1721], ["N", 0.6667, 0.3333, 0.1721], ["N", 0.8333, 0.6667, 0.1721], ["N", 0.8333, 0.1667, 0.1721], ["Ga", 0.0, 0.5, 0.212], ["Ga", 0.1667, 0.8333, 0.212], ["Ga", 0.0, 0.0, 0.212], ["Ga", 0.1667, 0.3333, 0.212], ["Ga", 0.3333, 0.6667, 0.212], ["Ga", 0.3333, 0.1667, 0.212], ["Ga", 0.5, 0.5, 0.212], ["Ga", 0.6667, 0.8333, 0.212], ["Ga", 0.5, 0.0, 0.212], ["Ga", 0.6667, 0.3333, 0.212], ["Ga", 0.8333, 0.6667, 0.212], ["Ga", 0.8333, 0.1667, 0.212], ["N", 0.1667, 0.6667, 0.2251], ["N", 0.3333, 1.0, 0.2251], ["N", 0.1667, 0.1667, 0.2251], ["N", 0.3333, 0.5, 0.2251], ["N", 0.5, 0.8333, 0.2251], ["N", 0.5, 0.3333, 0.2251], ["N", 0.6667, 0.6667, 0.2251], ["N", 0.8333, 1.0, 0.2251], ["N", 0.6667, 0.1667, 0.2251], ["N", 0.8333, 0.5, 0.2251], ["N", 0.0, 0.8333, 0.2251], ["N", 1.0, 0.3333, 0.2251], ["H", 0.3333, 1.0, 0.2459], ["H", 0.1667, 0.1667, 0.2459], ["H", 0.3333, 0.5, 0.2459], ["H", 0.5, 0.8333, 0.2459], ["H", 0.6667, 0.6667, 0.2459], ["H", 0.6667, 0.1667, 0.2459], ["H", 0.8333, 0.5, 0.2459], ["H", 0.0, 0.8333, 0.2459], ["H", 1.0, 0.3333, 0.2459], ["O", 0.1377, 0.9546, 0.94], ["O", 0.0031, 0.1122, 0.9657], ["O", 0.4486, 0.8338, 0.7062], ["P", 0.4126, 0.9259, 0.6878], ["Hf", 0.3934, 0.658, 0.7262], ["P", 0.422, 0.824, 0.9476], ["O", 0.4866, 0.5499, 0.7073], ["O", 0.4999, 0.0734, 0.6995], ["P", 0.4992, 0.1907, 0.6216], ["O", 0.1976, 0.6193, 0.649], ["O", 0.7808, 0.7847, 0.8866], ["O", 0.2913, 0.0974, 0.8645], ["Hf", 0.8893, 0.825, 0.6358], ["Hf", 0.6333, 0.059, 0.852], ["O", 0.1999, 0.1941, 0.7246], ["O", 0.592, 0.1876, 0.8234], ["O", 0.8279, 0.835, 0.5982], ["P", 0.6049, 0.4494, 0.7717], ["O", 0.7834, 0.5657, 0.8708], ["O", 0.5238, 0.4871, 0.963], ["O", 0.9414, 0.7112, 0.9067], ["O", 0.3254, 0.1727, 0.9629], ["O", 0.1912, 0.7916, 0.6115], ["O", 0.2914, 0.3289, 0.8579], ["P", 0.8226, 0.9453, 0.8885], ["O", 0.271, 0.5748, 0.692], ["O", 0.072, 0.544, 0.9234], ["Hf", 0.1154, 0.7534, 0.9259], ["Hf", 0.6693, 0.2535, 0.6862], ["Hf", 0.8787, 0.5466, 0.732], ["O", 0.8318, 0.2795, 0.6038], ["O", 0.7705, 0.1265, 0.6794], ["O", 0.5497, 0.6931, 0.7542], ["O", 0.6422, 0.3405, 0.9645], ["O", 0.0989, 0.7318, 0.9657], ["O", 0.939, 0.4031, 0.9647], ["P", 0.6474, 0.4721, 0.9518], ["P", 0.2906, 0.5562, 0.6623], ["P", 0.7366, 0.9811, 0.7929], ["O", 0.6797, 0.6857, 0.6445], ["O", 0.6225, 0.3343, 0.6085], ["O", 0.7855, 0.6033, 0.9614], ["P", 0.0912, 0.2383, 0.9474], ["O", 0.8373, 0.9456, 0.6608], ["Hf", 0.6979, 0.3773, 0.887], ["O", 0.2036, 0.6642, 0.7956], ["O", 0.9652, 0.0473, 0.8812], ["O", 0.7921, 0.3645, 0.7173], ["O", 0.6972, 0.9542, 0.8785], ["O", 0.5055, 0.0701, 0.608], ["O", 0.4918, 0.5298, 0.6115], ["O", 0.3524, 0.1299, 0.914], ["O", 0.8562, 0.063, 0.7754], ["P", 0.1897, 0.6566, 0.6182], ["O", 0.5426, 0.302, 0.7843], ["O", 0.0117, 0.6958, 0.7058], ["O", 0.2495, 0.411, 0.6549], ["P", 0.7185, 0.9446, 0.9466], ["O", 0.9707, 0.1067, 0.6989], ["O", 0.5575, 0.3656, 0.6963], ["O", 0.59, 0.9485, 0.7822], ["O", 0.8069, 0.3966, 0.6605], ["O", 0.0064, 0.285, 0.9291], ["O", 0.3858, 0.0405, 0.7928], ["O", 0.1681, 0.3178, 0.6053], ["P", 0.883, 0.0928, 0.6718], ["O", 0.445, 0.6533, 0.652], ["P", 0.9572, 0.4045, 0.9336], ["P", 0.5527, 0.6646, 0.6285], ["O", 0.3211, 0.7921, 0.925], ["O", 0.7469, 0.0766, 0.9621], ["O", 0.8236, 0.3524, 0.9183], ["O", 0.1801, 0.131, 0.6733], ["O", 0.9826, 0.8039, 0.8568], ["O", 0.5223, 0.4218, 0.7449], ["P", 0.4754, 0.1785, 0.8067], ["P", 0.1925, 0.6324, 0.765], ["O", 0.5803, 0.7899, 0.6112], ["O", 0.5689, 0.8777, 0.9331], ["O", 0.3862, 0.231, 0.8225], ["O", 0.8642, 0.6347, 0.6145], ["O", 0.7164, 0.8358, 0.966], ["O", 0.5744, 0.5466, 0.7906], ["P", 0.1174, 0.108, 0.7019], ["O", 0.0419, 0.8237, 0.6622], ["O", 0.3142, 0.7715, 0.7528], ["O", 0.0517, 0.0175, 0.6168], ["O", 0.6367, 0.4526, 0.9214], ["O", 0.216, 0.8889, 0.8927], ["O", 0.7394, 0.2515, 0.8678], ["O", 0.4525, 0.9065, 0.8358], ["O", 0.8156, 0.9656, 0.9228], ["P", 0.3714, 0.2593, 0.8544], ["O", 0.3057, 0.6435, 0.6051], ["O", 0.4151, 0.9021, 0.6585], ["O", 0.0455, 0.532, 0.6089], ["O", 0.7438, 0.0241, 0.823], ["O", 0.7589, 0.5112, 0.7677], ["O", 0.1752, 0.1956, 0.9273], ["Hf", 0.8333, 0.4356, 0.623], ["O", 0.3601, 0.1873, 0.6126], ["P", 0.3364, 0.0305, 0.8875], ["P", 0.2451, 0.105, 0.9371], ["Hf", 0.1614, 0.2093, 0.6356], ["O", 0.1923, 0.362, 0.9647], ["O", 0.7305, 0.5942, 0.7175], ["P", 0.5674, 0.6902, 0.7848], ["O", 0.516, 0.3206, 0.8674], ["O", 0.2497, 0.8866, 0.6958], ["O", 0.4503, 0.6827, 0.8013], ["O", 0.0623, 0.9412, 0.7075], ["O", 0.5239, 0.2036, 0.6515], ["O", 0.7104, 0.8132, 0.7942], ["O", 0.2358, 0.5295, 0.7529], ["Hf", 0.3977, 0.8504, 0.7993], ["P", 0.0928, 0.8356, 0.6915], ["O", 0.3894, 0.6957, 0.9648], ["P", 0.5761, 0.4858, 0.7137], ["P", 0.8839, 0.722, 0.8781], ["O", 0.9846, 0.1965, 0.6508], ["O", 0.0449, 0.5877, 0.7553], ["O", 0.4801, 0.0531, 0.8838], ["O", 0.4383, 0.9468, 0.965]]}, "definitions": "The barrier for holes is the channel's valence edge less the insulator's, and that for electrons is the insulator's conduction edge less the channel's. By our own rule, the glass's valence edge passes over one filled level for every 20 anions, which in oxides usually puts it 0.2 to 0.7 eV under the highest, and with nitrogen can put it further. Its conduction edge passes over up to as many empty levels that are spread over fewer than ten atoms.", "run_times": ["r²SCAN and HSE06 on the channel's crystal (4 atoms): 11 s on 16 vCPUs (Intel Xeon).", "melt, quench and vibrations of the glass with PET-MAD, 6 runs (107 atoms): 994 to 3,502 s each on 4 vCPUs (AMD EPYC, Intel Xeon).", "r²SCAN relaxation of the glass in the DFT code, 6 runs (107 atoms): 301 to 985 s each on 16 vCPUs (AMD EPYC, Intel Xeon).", "levels of the glass in the DFT code, once with HSE06 and twice with dielectric-dependent PBE0, 6 runs (107 atoms): 343 to 1,251 s each on 16 vCPUs (AMD EPYC, Intel Xeon).", "melt and quench of the insulator on the channel with PET-MAD, 10 runs (291 atoms): 804 to 2,392 s each on 16 vCPUs (AMD EPYC, Intel Xeon).", "r²SCAN relaxation of the stack in the DFT code, 10 runs (381 atoms): 483 to 1,028 s each on 16 vCPUs (AMD EPYC, Intel Xeon)."]}